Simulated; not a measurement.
{"formula": "Ni4SiB", "space_group": "Pnma", "property": "plasma frequency and Fermi velocity", "method": {"name": "r²SCAN", "program": "The DFT code and BoltzTraP2 26.3.1", "known_error": "In our tests on 28 metals, its plasma frequencies missed the measured ones by 13% in the median and were mostly too high, most of all in the magnets Fe and FeSn, at 1.7 and 2.6 times the measured."}, "notes": ["BoltzTraP2 interpolated the bands from 1080 irreducible k-points. The sums over the Fermi surface are at 300 K, without spin–orbit coupling. The plasma frequency is Drude's, unscreened. All electrons are taken to have one mean free path λ, which isn't calculated. Correlations that make electrons heavier are left out."], "values": {"plasma_frequency_eV": 3.91, "rms_fermi_velocity_1e5_m_per_s": 3.41, "resistivity_times_mean_free_path_1e-16_ohm_m2": 11.6, "lowest_plasma_frequency_eV": 3.08, "highest_plasma_frequency_eV": 5.09, "resistivity_times_mean_free_path_along_best_axis_1e-16_ohm_m2": 6.68, "resistivity_times_mean_free_path_along_worst_axis_1e-16_ohm_m2": 18.7}, "structure": {"cell": {"a": 5.986, "b": 2.788, "c": 13.946}, "sites": [["Ni", "4c", 0.0031, 0.25, 0.0678], ["Ni", "4c", 0.358, 0.25, 0.9563], ["Ni", "4c", 0.3742, 0.25, 0.1492], ["Ni", "4c", 0.4462, 0.25, 0.7118], ["Si", "4c", 0.2444, 0.25, 0.3162], ["B", "4c", 0.2512, 0.25, 0.5564]], "relaxed_in": "r²SCAN", "starting_structure": "a calculated one from the Alexandria database"}, "ground_state": {"method": "r²SCAN", "program": "dft", "energy_above_hull_meV_per_atom": 24, "magnetic_order": "none"}, "notes_on_the_results": {"notes": ["The plasma frequency is 5.09 eV along b, 3.22 along c and 3.08 along a, with a root mean square of 3.91. On their own k-mesh, these sums have 0.49 states per eV and atom at the Fermi level.", "The resistivity times λ is 6.68 × 10⁻¹⁶ Ω m² along b, 17.8 along c and 18.7 along a, with a harmonic mean of 11.6."]}, "run_times": {"this_property": ["r²SCAN single point with band energies, 9 runs (24 atoms, 200 k-points): from 30 s (bands at 360 k-points) to 97 s (bands at 320 k-points) on 16 vCPUs, summing to 8.4 min.", "BoltzTraP2, band interpolation and Boltzmann transport, 4 runs (24 atoms, 12 bands): from 4 s (76 irreducible k-points) to 9 s (1,080 irreducible k-points) on 4 vCPUs (AMD EPYC), summing to 21 s.", "Together these used 2.3 vCPU-hours."]}}